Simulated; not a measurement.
{"material": "amorphous Mg₀.₇Sc₀.₃O₁.₁₅ on monolayer WSe₂", "family": "amorphous insulators on monolayer channels", "design": {"channel": "WSe2", "host": "Mg", "guest": "Sc", "share": 0.3, "nitrogen": 0}, "what": "one periodic stack of amorphous Mg₀.₇Sc₀.₃O₁.₁₅ and monolayer WSe₂, with two interfaces", "formula": "Mg47Sc20W12H8O81Se24", "method": "A stack is periodic, with one perfect trigonal prismatic sheet of 12 formula units between the two faces of a film of the insulator. The film was melted and quenched alone by the learned potential PET-MAD, with every mass set to 25 u, and four hydrogens on each face, which extra anions balance (two H₂O in an oxide). Restraints kept it within 21 Å, the anions apart, and each hydrogen on an anion near its face. That potential, with D3's dispersion, laid the sheet on the film and set the stack's height. Then r²SCAN+rVV10 relaxed its atoms for up to about eight steps at Γ, and r²SCAN at one other k-point lined up the sheet and the film's middle by the potentials at their atoms. The insulator's edges are medians over 6 cells of the glass alone, which PET-MAD quenched and r²SCAN relaxed. They are from PBE0 with 1/ε∞ of exact exchange, in one snapshot of PET-MAD's zero-point and 300 K vibrations. The sheet is cut from the 2H crystal, as r²SCAN+rVV10 relaxes that. Its edges are the free sheet's in HSE06, each moved as spin–orbit coupling moves r²SCAN's. The code is our DFT code, but for the crystal, the spin–orbit shifts and the glass's ε∞, which are VASP's.", "check_against_measurements": {"summary": "This method failed its check, against 20 barriers for holes by photoemission on MoS₂ and WS₂ of one or more layers. A change of insulator was 1.31 eV off (root mean square), where 0.5 was allowed and predicting no change gives 1.28. The values were 1.0 eV off, and the worst, one each of TiO₂ and ZnO, 2.5 eV. Three changes of channel on silica were 0.95 eV off, against 0.57. Six conduction edges by internal photoemission were from 0.4 eV too low to 1.4 eV too high. These figures are from before hydrogen was tethered to the anions in the melt. The channel's gap, which the barrier for electrons subtracts, is unchecked, as are the density, the permittivity and the bonds.", "properties": {}}, "caveats": ["The barriers rest on the dipoles of the film's faces, which the potential and the assumed amount of hydrogen set, and the standard errors leave that out. The potential feels no long-range field, and nothing keeps a film unpolarised. So a stack's barriers are for the film's middle, between faces whose own can differ by 2 eV. An insulator that is grown on a sheet may meet it quite differently, and its screening of the sheet's gap isn't included.", "A stack has a gap if r²SCAN gives it over 0.3 eV at its one k-point. The others are averaged in, and the mean is unsound if they are the majority.", "By our own rule, a cell is partly crystallised if its cations' strongest Bragg peak is over half a perfect crystal's. Glassy ones have 0.15 to 0.4 of it, and some lie between.", "The hybrid's gaps of these glasses can miss those of real films by about 2 eV either way. Silica's is 9.9 eV against a measured 8.9 (Afanas'ev and Stesmans, 2000).", "The quick quench leaves defects in some films, such as molecules of water, or silicon with under four anions."], "this_stack": {"electron_barrier_ev": 1.913, "hole_barrier_ev": 2.133, "r2scan_gap_at_one_k_point_ev": 2.21}, "mean_of_all_stacks": {"electron_barrier_ev": 2.326, "hole_barrier_ev": 1.719, "percent_with_a_gap": 100.0}, "partly_crystallised": false, "strongest_bragg_peak_of_the_cations": 0.192, "closest_pair_across_without_hydrogen": {"atoms": "Se–O", "angstrom": 2.94}, "hydrogens_on_no_anion": 0, "oxygens_with_two_or_more_hydrogens": 0, "quench_ps": 13.8, "structure_from_learned_potential": {"lattice_angstrom": [[11.424, 0.0, 0.0], [-5.712, 9.894, 0.0], [0.0, 0.0, 24.884]], "sites_fractional": [["W", 0.1667, 0.6858, 0.0688], ["Se", 0.8332, 0.3519, 0.001], ["Se", 0.831, 0.3509, 0.1348], ["W", 0.3326, 0.0184, 0.0678], ["Se", 0.0003, 0.6829, 0.0017], ["Se", 0.9989, 0.686, 0.1351], ["W", 0.1674, 0.1858, 0.0682], ["Se", 0.8335, 0.8525, 0.0006], ["Se", 0.833, 0.8515, 0.1316], ["W", 0.3332, 0.5197, 0.0685], ["Se", 0.0014, 0.1877, 0.0011], ["Se", 0.9995, 0.186, 0.1338], ["W", 0.4992, 0.8511, 0.0671], ["Se", 0.1668, 0.5202, 0.0019], ["Se", 0.1661, 0.5193, 0.1358], ["W", 0.4994, 0.3519, 0.0678], ["Se", 0.1682, 0.0207, 0.0008], ["Se", 0.1662, 0.0186, 0.1349], ["W", 0.6641, 0.6848, 0.0663], ["Se", 0.3335, 0.3529, 0.0017], ["Se", 0.3334, 0.3525, 0.1352], ["W", 0.8331, 0.02, 0.0665], ["Se", 0.4972, 0.684, 0.0001], ["Se", 0.5008, 0.6864, 0.1346], ["W", 0.6659, 0.1851, 0.0673], ["Se", 0.3318, 0.8511, 0.001], ["Se", 0.3347, 0.8534, 0.1348], ["W", 0.8329, 0.5183, 0.068], ["Se", 0.4992, 0.185, 0.0007], ["Se", 0.4991, 0.1852, 0.1341], ["W", 0.0023, 0.8525, 0.0671], ["Se", 0.6664, 0.5175, 0.0005], ["Se", 0.6654, 0.5207, 0.1332], ["W", 0.9998, 0.3539, 0.0683], ["Se", 0.6656, 0.0186, 0.0001], ["Se", 0.667, 0.0181, 0.1331], ["Sc", 0.2182, 0.6159, 0.6598], ["O", 0.8405, 0.8162, 0.3557], ["O", 0.9494, 0.913, 0.7842], ["O", 0.2055, 0.6724, 0.7354], ["O", 0.5198, 0.2253, 0.4406], ["Mg", 0.6676, 0.536, 0.5092], ["O", 0.4366, 0.625, 0.824], ["Mg", 0.7016, 0.3359, 0.5598], ["O", 0.6417, 0.1923, 0.805], ["O", 0.9184, 0.4702, 0.8464], ["Sc", 0.2288, 0.0463, 0.3117], ["Mg", 0.4883, 0.7879, 0.6084], ["Mg", 0.3969, 0.4753, 0.4358], ["O", 0.1807, 0.3836, 0.8909], ["O", 0.0209, 0.0303, 0.4503], ["O", 0.6238, 0.6527, 0.5524], ["Mg", 0.5764, 0.9241, 0.7052], ["O", 0.1003, 0.613, 0.4932], ["Mg", 0.4078, 0.0334, 0.4051], ["O", 0.0541, 0.1671, 0.73], ["O", 0.5087, 0.4986, 0.6639], ["Sc", 0.978, 0.6318, 0.5581], ["Sc", 0.3078, 0.3596, 0.2937], ["O", 0.0397, 0.5634, 0.6205], ["O", 0.4584, 0.6353, 0.3766], ["O", 0.1486, 0.3927, 0.4123], ["O", 0.7, 0.5418, 0.341], ["Sc", 0.2044, 0.2045, 0.4107], ["Sc", 0.2574, 0.1844, 0.7512], ["Mg", 0.7757, 0.8651, 0.2919], ["O", 0.8554, 0.2088, 0.3206], ["Mg", 0.9214, 0.6445, 0.8667], ["Mg", 0.1992, 0.7983, 0.4596], ["O", 0.1417, 0.4148, 0.6676], ["O", 0.428, 0.7176, 0.6865], ["O", 0.0734, 0.3796, 0.5381], ["Mg", 0.3087, 0.3993, 0.6713], ["O", 0.1255, 0.4389, 0.7962], ["O", 0.601, 0.1023, 0.2453], ["Mg", 0.0358, 0.3308, 0.7335], ["Mg", 0.0577, 0.5628, 0.7875], ["O", 0.3213, 0.4779, 0.5846], ["Mg", 0.9818, 0.2362, 0.3786], ["O", 0.3411, 0.9696, 0.4904], ["Mg", 0.979, 0.3596, 0.6091], ["O", 0.3743, 0.6147, 0.4791], ["Sc", 0.052, 0.1297, 0.648], ["O", 0.8923, 0.012, 0.2459], ["O", 0.2644, 0.9985, 0.7744], ["O", 0.7892, 0.3469, 0.6271], ["O", 0.8757, 0.3982, 0.4132], ["Mg", 0.7544, 0.1972, 0.6809], ["Sc", 0.8579, 0.5189, 0.6726], ["O", 0.5799, 0.9012, 0.5471], ["Mg", 0.1057, 0.5135, 0.2746], ["O", 0.8518, 0.6525, 0.6114], ["O", 0.6683, 0.8497, 0.6424], ["Mg", 0.8385, 0.927, 0.7193], ["Mg", 0.5321, 0.4137, 0.7269], ["Mg", 0.0018, 0.3658, 0.4664], ["Sc", 0.6501, 0.0751, 0.3212], ["Sc", 0.6567, 0.6731, 0.3876], ["O", 0.3387, 0.2114, 0.2677], ["O", 0.8445, 0.9284, 0.5392], ["O", 0.9551, 0.5365, 0.2947], ["Mg", 0.4728, 0.0763, 0.7648], ["Mg", 0.4479, 0.6803, 0.2989], ["Mg", 0.4953, 0.4865, 0.5877], ["Sc", 0.6978, 0.0479, 0.8109], ["Mg", 0.3823, 0.718, 0.7667], ["O", 0.9774, 0.7126, 0.7064], ["O", 0.304, 0.29, 0.4824], ["O", 0.354, 0.3886, 0.7559], ["Mg", 0.2721, 0.8988, 0.5774], ["O", 0.2294, 0.9139, 0.6585], ["Mg", 0.2676, 0.5981, 0.3927], ["Mg", 0.5179, 0.0221, 0.5275], ["Sc", 0.7056, 0.2122, 0.4372], ["O", 0.0868, 0.1504, 0.3411], ["O", 0.6786, 0.877, 0.8563], ["Mg", 0.9927, 0.1868, 0.2771], ["Mg", 0.9288, 0.5677, 0.4468], ["O", 0.4524, 0.2199, 0.7285], ["O", 0.8929, 0.3874, 0.732], ["Sc", 0.0332, 0.9757, 0.5267], ["Mg", 0.2471, 0.8071, 0.3286], ["O", 0.1415, 0.3656, 0.2679], ["Sc", 0.4169, 0.2027, 0.5077], ["O", 0.0129, 0.7606, 0.4382], ["Mg", 0.0252, 0.8249, 0.6411], ["O", 0.2581, 0.201, 0.6654], ["O", 0.1704, 0.1424, 0.8271], ["O", 0.82, 0.5066, 0.5128], ["O", 0.6086, 0.8684, 0.3145], ["O", 0.6331, 0.2506, 0.3403], ["Mg", 0.76, 0.0068, 0.5869], ["Sc", 0.1649, 0.8221, 0.7354], ["Mg", 0.0061, 0.3525, 0.8598], ["Sc", 0.3934, 0.1111, 0.6572], ["Mg", 0.6271, 0.5264, 0.2669], ["Sc", 0.2399, 0.5761, 0.5351], ["O", 0.3137, 0.7944, 0.4014], ["O", 0.7591, 0.046, 0.7351], ["Mg", 0.8277, 0.9918, 0.463], ["O", 0.5855, 0.0297, 0.4015], ["Mg", 0.6517, 0.7067, 0.8227], ["Sc", 0.105, 0.9408, 0.8295], ["O", 0.3028, 0.7368, 0.5884], ["Mg", 0.7776, 0.7798, 0.5978], ["O", 0.6818, 0.1896, 0.5155], ["O", 0.4618, 0.5317, 0.2682], ["O", 0.378, 0.0064, 0.3175], ["O", 0.0614, 0.7385, 0.8079], ["O", 0.0123, 0.8311, 0.8978], ["Mg", 0.5224, 0.8361, 0.3958], ["Mg", 0.5647, 0.3705, 0.3838], ["O", 0.5914, 0.5241, 0.4403], ["O", 0.5478, 0.0701, 0.6801], ["Mg", 0.9909, 0.1015, 0.8037], ["O", 0.0819, 0.8389, 0.5602], ["Mg", 0.8454, 0.6992, 0.7638], ["O", 0.1199, 0.1344, 0.5702], ["O", 0.4939, 0.9111, 0.7773], ["O", 0.6278, 0.3725, 0.2365], ["O", 0.7266, 0.489, 0.7336], ["O", 0.4232, 0.0931, 0.5788], ["Sc", 0.7635, 0.3848, 0.7923], ["Mg", 0.8997, 0.6745, 0.3087], ["Mg", 0.5791, 0.6796, 0.6872], ["Mg", 0.5669, 0.7474, 0.5033], ["O", 0.0881, 0.8434, 0.3199], ["O", 0.7554, 0.6121, 0.8334], ["O", 0.8705, 0.1734, 0.4437], ["O", 0.2338, 0.0479, 0.3941], ["O", 0.5473, 0.3681, 0.5499], ["Sc", 0.0191, 0.8988, 0.3921], ["Mg", 0.2783, 0.4244, 0.8211], ["Mg", 0.8273, 0.3791, 0.3338], ["O", 0.2656, 0.6526, 0.3084], ["O", 0.6974, 0.7432, 0.7459], ["Mg", 0.2022, 0.3123, 0.5422], ["O", 0.7863, 0.7108, 0.2526], ["O", 0.6679, 0.8269, 0.4381], ["O", 0.3715, 0.3457, 0.3714], ["O", 0.9376, 0.9301, 0.6511], ["O", 0.8873, 0.1654, 0.6306], ["Mg", 0.5091, 0.1988, 0.2732], ["O", 0.885, 0.1669, 0.8389], ["H", 0.818, 0.7376, 0.2164], ["H", 0.8778, 0.9966, 0.208], ["H", 0.7128, 0.381, 0.2263], ["H", 0.558, 0.028, 0.2207], ["H", 0.9738, 0.8584, 0.926], ["H", 0.4356, 0.6695, 0.8569], ["H", 0.188, 0.3263, 0.9171], ["H", 0.7418, 0.9124, 0.8856]]}, "structure_after_r2scan": {"lattice_angstrom": [[11.424, 0.0, 0.0], [-5.712, 9.894, 0.0], [0.0, 0.0, 24.884]], "sites_fractional": [["W", 0.1591, 0.6886, 0.0653], ["Se", 0.825, 0.3558, 0.9975], ["Se", 0.8243, 0.3546, 0.132], ["W", 0.3255, 0.023, 0.0644], ["Se", 0.9918, 0.6854, 0.9985], ["Se", 0.9918, 0.6895, 0.1321], ["W", 0.1599, 0.1901, 0.0646], ["Se", 0.8256, 0.8565, 0.9967], ["Se", 0.8244, 0.8547, 0.1287], ["W", 0.3251, 0.5222, 0.0645], ["Se", 0.9937, 0.1914, 0.9971], ["Se", 0.9926, 0.1903, 0.1309], ["W", 0.4925, 0.8558, 0.0634], ["Se", 0.159, 0.5235, 0.9976], ["Se", 0.1591, 0.5225, 0.1325], ["W", 0.492, 0.3557, 0.0648], ["Se", 0.1603, 0.0243, 0.9973], ["Se", 0.1585, 0.0222, 0.1317], ["W", 0.6568, 0.6882, 0.0626], ["Se", 0.3267, 0.3563, 0.9976], ["Se", 0.3259, 0.3562, 0.1323], ["W", 0.8259, 0.0242, 0.0632], ["Se", 0.4895, 0.6878, 0.996], ["Se", 0.4929, 0.69, 0.131], ["W", 0.6581, 0.1884, 0.0644], ["Se", 0.3239, 0.8553, 0.9973], ["Se", 0.3275, 0.857, 0.1316], ["W", 0.8242, 0.5215, 0.0652], ["Se", 0.4919, 0.1893, 0.9972], ["Se", 0.4916, 0.1889, 0.1316], ["W", 0.9937, 0.8559, 0.0636], ["Se", 0.6585, 0.5208, 0.9967], ["Se", 0.6573, 0.5247, 0.1308], ["W", 0.9925, 0.3572, 0.0646], ["Se", 0.6586, 0.0234, 0.9962], ["Se", 0.6594, 0.0215, 0.1305], ["Sc", 0.2215, 0.6135, 0.6608], ["O", 0.8432, 0.8168, 0.355], ["O", 0.9535, 0.9105, 0.7844], ["O", 0.2078, 0.6699, 0.7364], ["O", 0.5228, 0.2282, 0.4387], ["Mg", 0.6676, 0.5331, 0.5092], ["O", 0.4393, 0.6251, 0.8267], ["Mg", 0.7033, 0.3359, 0.5618], ["O", 0.6452, 0.1903, 0.8072], ["O", 0.922, 0.4688, 0.8487], ["Sc", 0.2333, 0.0473, 0.3117], ["Mg", 0.4921, 0.7823, 0.6092], ["Mg", 0.3995, 0.4746, 0.436], ["O", 0.1784, 0.3676, 0.8935], ["O", 0.0244, 0.0316, 0.4508], ["O", 0.6259, 0.6512, 0.5531], ["Mg", 0.5781, 0.9229, 0.7068], ["O", 0.1028, 0.6131, 0.4942], ["Mg", 0.4094, 0.0338, 0.4053], ["O", 0.0597, 0.1681, 0.7318], ["O", 0.5121, 0.496, 0.6652], ["Sc", 0.9802, 0.6303, 0.56], ["Sc", 0.3082, 0.3609, 0.2936], ["O", 0.0436, 0.5625, 0.622], ["O", 0.4606, 0.6369, 0.3766], ["O", 0.1502, 0.392, 0.4127], ["O", 0.6999, 0.543, 0.3397], ["Sc", 0.2053, 0.2053, 0.4112], ["Sc", 0.2604, 0.1839, 0.7534], ["Mg", 0.7784, 0.8681, 0.2915], ["O", 0.855, 0.2093, 0.3212], ["Mg", 0.9255, 0.644, 0.8677], ["Mg", 0.2026, 0.8004, 0.461], ["O", 0.1447, 0.4127, 0.669], ["O", 0.4305, 0.7144, 0.6877], ["O", 0.076, 0.3783, 0.539], ["Mg", 0.3121, 0.3974, 0.6731], ["O", 0.1295, 0.439, 0.7983], ["O", 0.5966, 0.0982, 0.2426], ["Mg", 0.0414, 0.3314, 0.7353], ["Mg", 0.0605, 0.5614, 0.7889], ["O", 0.3239, 0.4784, 0.5858], ["Mg", 0.981, 0.2344, 0.3793], ["O", 0.346, 0.9751, 0.4897], ["Mg", 0.9822, 0.3573, 0.6103], ["O", 0.3764, 0.6143, 0.4795], ["Sc", 0.0554, 0.1277, 0.6495], ["O", 0.8917, 0.0146, 0.244], ["O", 0.2665, 0.9983, 0.7757], ["O", 0.7937, 0.3456, 0.6284], ["O", 0.8753, 0.3995, 0.414], ["Mg", 0.7578, 0.1952, 0.6827], ["Sc", 0.8609, 0.5163, 0.6746], ["O", 0.584, 0.9002, 0.5487], ["Mg", 0.1061, 0.5129, 0.2764], ["O", 0.8549, 0.6503, 0.6138], ["O", 0.6722, 0.8468, 0.6442], ["Mg", 0.8382, 0.9222, 0.7202], ["Mg", 0.5358, 0.4135, 0.7292], ["Mg", 0.0045, 0.3666, 0.4671], ["Sc", 0.6481, 0.0771, 0.3204], ["Sc", 0.6587, 0.6742, 0.3872], ["O", 0.3406, 0.2131, 0.2675], ["O", 0.8494, 0.9268, 0.5405], ["O", 0.9551, 0.5372, 0.2946], ["Mg", 0.4764, 0.076, 0.7665], ["Mg", 0.4492, 0.681, 0.2993], ["Mg", 0.4977, 0.4852, 0.5889], ["Sc", 0.6988, 0.0448, 0.8127], ["Mg", 0.3844, 0.7155, 0.7681], ["O", 0.9807, 0.709, 0.7088], ["O", 0.3065, 0.2877, 0.4827], ["O", 0.357, 0.3888, 0.7581], ["Mg", 0.2723, 0.8958, 0.5814], ["O", 0.2312, 0.9117, 0.661], ["Mg", 0.271, 0.6, 0.3942], ["Mg", 0.5177, 0.0188, 0.5302], ["Sc", 0.7065, 0.2129, 0.4382], ["O", 0.0859, 0.1495, 0.3413], ["O", 0.681, 0.8736, 0.858], ["Mg", 0.993, 0.1872, 0.2776], ["Mg", 0.9316, 0.5696, 0.4483], ["O", 0.4559, 0.2198, 0.7308], ["O", 0.8971, 0.3869, 0.7344], ["Sc", 0.0384, 0.9757, 0.5272], ["Mg", 0.2492, 0.8079, 0.3291], ["O", 0.1414, 0.3656, 0.267], ["Sc", 0.4221, 0.201, 0.5073], ["O", 0.0163, 0.7629, 0.4389], ["Mg", 0.027, 0.822, 0.6435], ["O", 0.2614, 0.1987, 0.6674], ["O", 0.171, 0.14, 0.8297], ["O", 0.8223, 0.5068, 0.5143], ["O", 0.6099, 0.87, 0.314], ["O", 0.6339, 0.2536, 0.3373], ["Mg", 0.7642, 0.0036, 0.589], ["Sc", 0.1683, 0.8205, 0.7374], ["Mg", 0.0076, 0.3491, 0.8606], ["Sc", 0.3951, 0.1103, 0.6592], ["Mg", 0.6277, 0.5288, 0.2659], ["Sc", 0.2423, 0.5751, 0.5359], ["O", 0.3154, 0.7962, 0.4021], ["O", 0.7613, 0.0428, 0.7373], ["Mg", 0.8313, 0.9928, 0.4645], ["O", 0.5879, 0.0322, 0.4002], ["Mg", 0.6535, 0.7028, 0.8249], ["Sc", 0.1081, 0.9395, 0.8309], ["O", 0.3069, 0.7359, 0.5894], ["Mg", 0.7807, 0.7765, 0.5986], ["O", 0.675, 0.1892, 0.5159], ["O", 0.4616, 0.5325, 0.2676], ["O", 0.3823, 0.0069, 0.3172], ["O", 0.0682, 0.7379, 0.8105], ["O", 0.0094, 0.8311, 0.8989], ["Mg", 0.5269, 0.8391, 0.3958], ["Mg", 0.5656, 0.3714, 0.3824], ["O", 0.5946, 0.5256, 0.44], ["O", 0.5507, 0.0697, 0.6822], ["Mg", 0.9921, 0.0983, 0.8043], ["O", 0.0842, 0.8373, 0.5618], ["Mg", 0.847, 0.6965, 0.765], ["O", 0.1233, 0.1333, 0.5717], ["O", 0.4953, 0.9088, 0.779], ["O", 0.6299, 0.3768, 0.2325], ["O", 0.73, 0.4869, 0.7357], ["O", 0.4227, 0.0896, 0.5808], ["Sc", 0.7666, 0.3834, 0.7947], ["Mg", 0.9007, 0.6768, 0.3085], ["Mg", 0.5815, 0.6767, 0.6888], ["Mg", 0.5703, 0.7469, 0.5036], ["O", 0.0908, 0.8452, 0.3196], ["O", 0.7581, 0.6087, 0.8352], ["O", 0.8714, 0.1739, 0.4449], ["O", 0.236, 0.0496, 0.3934], ["O", 0.5484, 0.3666, 0.5507], ["Sc", 0.0222, 0.9007, 0.3919], ["Mg", 0.2822, 0.4255, 0.8235], ["Mg", 0.8288, 0.3805, 0.3344], ["O", 0.2667, 0.6529, 0.3087], ["O", 0.6981, 0.7388, 0.748], ["Mg", 0.2057, 0.311, 0.5429], ["O", 0.7875, 0.7133, 0.2518], ["O", 0.6715, 0.8284, 0.4385], ["O", 0.3721, 0.3465, 0.3711], ["O", 0.9409, 0.9285, 0.653], ["O", 0.8909, 0.1632, 0.6325], ["Mg", 0.5123, 0.2036, 0.2707], ["O", 0.887, 0.1625, 0.8409], ["H", 0.8206, 0.7424, 0.2159], ["H", 0.8585, 0.0079, 0.2081], ["H", 0.7197, 0.3901, 0.2284], ["H", 0.537, 0.0119, 0.2267], ["H", 0.9556, 0.8563, 0.9204], ["H", 0.4412, 0.6736, 0.859], ["H", 0.169, 0.2813, 0.9025], ["H", 0.749, 0.9121, 0.8856]]}, "definitions": "The barrier for holes is the channel's valence edge less the insulator's, and that for electrons is the insulator's conduction edge less the channel's. By our own rule, the glass's valence edge passes over one filled level for every 20 anions, which in oxides usually puts it 0.2 to 0.7 eV under the highest, and with nitrogen can put it further. Its conduction edge passes over up to as many empty levels that are spread over fewer than ten atoms.", "run_times": ["r²SCAN and HSE06 on the channel in our DFT code, 2 runs (3 to 12 atoms): 24 to 45 s each on 16 vCPUs (AMD EPYC, Intel Xeon).", "melt, quench and vibrations of the glass with PET-MAD, 6 runs (129 atoms): 1,053 to 1,224 s each on 4 vCPUs (Intel Xeon).", "r²SCAN relaxation of the glass in our DFT code, 6 runs (129 atoms): 95 to 346 s each on 16 vCPUs (AMD EPYC, Intel Xeon).", "levels of the glass in our DFT code, once with HSE06 and twice with dielectric-dependent PBE0, 6 runs (129 atoms): 349 to 527 s each on 16 vCPUs (AMD EPYC).", "melt and quench of the film with PET-MAD, 16 runs (156 atoms): 1,357 to 3,594 s each on 4 vCPUs (AMD EPYC, Intel Xeon).", "relaxation of the sheet on the film with PET-MAD and D3, 16 runs (192 atoms): 542 to 952 s each on 4 vCPUs (AMD EPYC).", "r²SCAN+rVV10 relaxation of the stack in our DFT code, 16 runs (192 atoms): 79 to 324 s each on 16 vCPUs (AMD EPYC, Intel Xeon)."]}